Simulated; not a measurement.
{"formula": "Mo2Co3Si", "space_group": "P6_3/mmc", "property": "magnetocrystalline anisotropy and orbital moments", "method": {"name": "r²SCAN with spin–orbit coupling, in the projected form, by second variation, summed by tetrahedra, without the spins' canting", "program": "dft", "known_error": "On 20 ferromagnetic metals in our tests, given their measured structures and orders, it had the measured easy direction for 16 and the anisotropy constant within a factor of two for 10, but another order can reverse its sign. r²SCAN has no unique form for spins that can tilt. On 60 random magnets with small cells, in the DFT code but with smearing, older PAW data and coarser k-meshes, the spin–orbit part in its multicollinear form, which we trust less, differed from the projected form's by a median of 21%, and had the other sign for 6."}, "notes": ["The anisotropy is for 0 K, and includes the dipolar energy. We haven't tested the orbital moments against measurements.", "The remaining notes are on the crystal's structure and ground state.", "r²SCAN puts the magnetic metals Cr, Fe and Co too low in energy beside many of their compounds, so one that has been made can seem unstable, most of all where that element is among its competing phases."], "caution": "The crystal's structure or ground state is in some doubt; see the notes after the results.", "structure": {"cell": {"a": 4.729, "c": 7.378}, "sites": [["Mo", "4f", "1/3", "2/3", 0.0656], ["Co", "6h", 0.829, 0.658, 0.25], ["Si", "2a", 0, 0, 0]], "relaxed_in": "r²SCAN", "starting_structure": "a calculated one from the Materials Project"}, "values": {"anisotropy_constant_MJ_per_m3": 0.49, "anisotropy_energy_meV_per_magnetic_atom": 0.073, "easy_axis": "b", "hard_axis": "c", "direction_is_clear_of_the_k_point_error": true, "spin_magnetisation_T": 0.12, "orbital_moments_μB": {"spins along b": {"Co": 0.053}, "spins along [210]": {"Co": 0.047}}}, "ground_state": {"method": "r²SCAN", "program": "dft", "energy_above_hull_meV_per_atom": 34, "magnetic_order": "ferrimagnetic", "kind_of_order_is_decided_in_this_method": false}, "notes_on_the_results": {"notes": ["In the calculated order, spins are opposed in 2/3 of the Co–Co pairs at 2.30 Å and in 2/3 at 2.43 Å. The real crystal's pattern can be another.", "Spin–orbit coupling is added to the collinear state by second variation. In r²SCAN the spin moments within atomic spheres are Co 0.77 and −0.81 μB.", "The easiest direction is b. Spins along [210] cost 0.073 meV per magnetic atom more, and along c, the hardest, 0.164. The barrier between the first two is K = 0.49 MJ/m³, to within about 0.04 from the k-points and how they are summed. The order has less symmetry than the crystal, and these directions are for one of its domains.", "In meV per magnetic atom, the energy along [210] less that along b is made of +0.063 from spin–orbit coupling in second variation with smearing, +0.002 from removing the smearing and +0.007 from the dipolar fields between the atoms (without a sample's shape). Half the change in each element's spin–orbit energy is Mo +0.010, Co +0.053, Si +0.000. That splits what two elements cause together equally between them, and would add up to the first part if second order were exact.", "Orbital moments are means over a site's atoms, projected on orthogonalised (Löwdin) atomic orbitals, in second variation, and positive where parallel to the atom's spin.", "The anisotropy field 2|K|/M would be 10.6 T and the hardness 6.79, but no field, magnetic hardness or energy product is given as a value where μ₀M is under 0.2 T.", "The dipolar part is summed over the spin density of the run without spin–orbit coupling. It leaves out each atom's field on itself, taking an atom to be all the points that lie nearest to it.", "In its projected form, r²SCAN sees the spin density only along the direction that is being tested, so a tilt of the spins away from that direction has no exchange field. Symmetry lets the spins cant when they lie along some of these directions. The projected form leaves out the energy of that canting, which can exceed the whole anisotropy, and reverse its sign.", "The finest k-mesh has 2,560 points. The directions' energies are summed on it by tetrahedra, which have no smearing but converge more slowly with the k-mesh. The density, the spin and orbital moments and the elements' shares have a Gaussian smearing of 0.1 eV. The PAW data and the cutoff, of 561 eV, are the defaults of the DFT code.", "The remaining notes are on the crystal's structure and ground state.", "The magnetic order is undecided, since the lowest states are too close to rank with confidence. DFT often gives a metal weak moments that the real one lacks, so this one's may not be real.", "In its magnetic order, a distortion strains the crystal by up to 0.5%, which is averaged out in the structure that is given."]}, "run_times": {"this_property": ["r²SCAN single point (12 atoms, 320 k-points, spin-polarised): 54 s on 8 vCPUs (Intel Xeon).", "NumPy and SciPy, dipolar sum over the spin density: 6 s on 8 vCPUs (Intel Xeon).", "r²SCAN single point with force-theorem magnetic anisotropy, continued from the converged state (12 atoms, 320 k-points, 2,560-point k-mesh for the non-self-consistent bands, spin-polarised): 8.1 min on 8 vCPUs (Intel Xeon).", "Together these used 73 vCPU-minutes."]}}